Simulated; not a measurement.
{"formula": "Y4RuAl", "space_group": "C2/c", "property": "relaxed structure and formation energy", "method": {"name": "r²SCAN", "program": "dft", "known_error": "On alloys and other crystals with few anions or none in our tests, it missed measured formation enthalpies by 0.05 eV per atom and volumes by 1.5% on average. Its competing phases and elements may have used any of our builds. Put on one zero, their energies agreed within 0.13 meV per atom in nine of ten, but about one magnetic run in fifty ended in another state."}, "notes": ["The hull is built from a list of measured and predicted phases of these elements, in the same method. Most of those were relaxed by a learned potential and then loosely by DFT, which in a few left the potential's cell as it was.", "In our tests the cohesive energies of 22 transition metals missed by 0.4 eV per atom on average, and a compound carries its elements' errors in proportion.", "The states at the Fermi level are averaged over about 0.1 eV.", "A label such as Y1 counts that element's sites, in the structure's order.", "The formation energy is relative to hcp Y (ferromagnetic in r²SCAN, unlike the real metal; the moments lower that metal by about 40 meV per Y atom), hcp Ru and fcc Al.", "Our list of phases has no other structure of this formula, so none was compared."], "structure": {"cell": {"a": 8.573, "b": 12.676, "c": 6.21, "beta": 107.12}, "sites": [["Y", "8f", 0.1067, 0.1686, 0.0429], ["Y", "8f", 0.2095, 0.4214, 0.4048], ["Ru", "4e", 0, 0.0015, 0.25], ["Al", "4e", 0, 0.6249, 0.25]], "relaxed_in": "r²SCAN", "before_relaxation": {"source": "a guess, made by putting other elements into a known structure and scaling its cell", "space_group": "C2/c", "cell": {"a": 8.633, "b": 12.86, "c": 6.08, "beta": 107.28}, "sites": [["Y", "8f", 0.1073, 0.1686, 0.0474], ["Y", "8f", 0.2231, 0.4248, 0.3923], ["Ru", "4e", 0, 0.0003, 0.25], ["Al", "4e", 0, 0.6256, 0.25]]}}, "values": {"formation_energy_eV_per_atom": -0.307, "energy_above_hull_meV_per_atom": 53, "cohesive_energy_eV_per_atom": 4.7, "band_gap_eV": 0.0, "states_at_fermi_level_per_eV_per_atom": 0.89, "unenhanced_sommerfeld_coefficient_mJ_per_K2_per_mol_of_atoms": 2.09, "density_g_per_cm3": 4.98, "volume_Å3_per_atom": 26.87, "magnetic_order": "none", "dimensions_of_bonding": 3, "is_polar": false, "nearest_neighbours_Å": {"Y–Ru": 2.77, "Y–Al": 3.13}, "neighbours": {"Y1": "2 Ru at 2.77 and 2.80 Å (68° apart), 2 Al at 3.17 and 3.28 Å and 8 Y at 3.37 to 3.86 Å", "Y2": "2 Ru at 2.93 and 3.09 Å, 3 Al (1 at 3.13, 1 at 3.23 and 1 at 3.98 Å) and 8 Y at 3.45 to 3.86 Å", "Ru": "8 Y at 2.77 to 3.09 Å and 2 Ru at 3.11 Å", "Al": "10 Y (8 at 3.13 to 3.28 and 2 at 3.98 Å)"}, "lowest_mixture_of_other_formulas": [{"formula": "Y3Ru", "space_group": "Pnma", "share_of_atoms": 0.606, "formation_energy_eV_per_atom": -0.293, "structure_is_from": "the Materials Project"}, {"formula": "Y3Al2", "space_group": "I4/mcm", "share_of_atoms": 0.303, "formation_energy_eV_per_atom": -0.4, "structure_is_by_analogy": true}, {"formula": "Y2RuAl3", "space_group": "P6_3/mmc", "share_of_atoms": 0.091, "formation_energy_eV_per_atom": -0.673, "structure_is_by_analogy": true}], "energy_above_that_mixture_meV_per_atom": 53}, "notes_on_the_results": {"notes": ["DFT reaches this structure both by itself and after a learned potential has taken the relaxation's first steps. No distortion of lower symmetry was looked for, except any that an order of spins or orbitals brings, so the crystal may be unstable against one.", "No lower state came from starting with parallel or opposed spins. The first, coarse run had moments, which died in the relaxation."]}, "run_times": {"relaxation_and_ground_state": ["The learned potential PET-MAD, first guess at the structure, which DFT may not use (12 atoms): 11 s on 4 vCPUs (AMD EPYC).", "r²SCAN single point, 3 runs (12 atoms): from 11 s (96 k-points, light settings) to 35 s (30 k-points, spin-polarised) on 4 vCPUs (AMD EPYC), summing to 68 s.", "r²SCAN single point, 17 runs (12 atoms): from 10 s to 84 s (both of those: 96 k-points, spin-polarised, light settings) on 16 vCPUs (AMD EPYC), summing to 5.9 min.", "r²SCAN relaxation, 2 runs (12 atoms, spin-polarised, 6 steps): 35 s (60 k-points) and 40 s (150 k-points) on 16 vCPUs (AMD EPYC).", "r²SCAN single point with band energies (12 atoms, 150 k-points, bands at 222 k-points): 22 s on 16 vCPUs (AMD EPYC).", "Together these used 2.1 vCPU-hours."]}}